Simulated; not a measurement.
{"formula": "CoFeCm2O6", "space_group": "P2_1/c", "property": "electric field gradients and quadrupole couplings", "method": {"name": "r²SCAN+U (U = 2.3 eV on Co and 2.5 eV on Fe)", "program": "dft", "known_error": "In our tests on 74 crystals, none a known magnet or with a U, 83 quadrupole couplings lay typically 10% from the measured ones, but small ones can be far off, and in four salts with nearly degenerate d orbitals Fe's Mössbauer splittings were mostly 1.6 to 3 times too large."}, "notes": ["The gradients are for atoms at rest. Vzz is the tensor's principal value of largest size. A coupling is the size of eQVzz/h, for the isotope's tabulated quadrupole moment Q (Stone, IAEA, INDC(NDS)-0833, 2021). A site's number counts its element's sites in the structure's order.", "Spin–orbit coupling is left out, which can move the gradients at and beside Cm. In our tests it moved some heavy elements' by next to nothing, and Bi's in Bi₂Se₃ by over half.", "The gradients are those of the magnetic state, whose order, uneven filling of the orbitals or slight distortion can give a site a gradient or an asymmetry that the structure's symmetry forbids. Where it makes a site's atoms differ, the largest is given. An NQR line leaves out the hyperfine field of that order, which would split it.", "The remaining notes are on the crystal's structure and ground state.", "Nearly all the compounds of Cm from which the hull is built are copies of like elements' compounds, so a missing competing phase is likelier than usual.", "In our tests on oxides, the gap in r²SCAN with a U missed measured ones by 0.5 eV on average, and was about as often too wide as too narrow.", "With spin–orbit coupling a gap in r²SCAN+U is usually too narrow, so it needn't be nearer the real one than the gap without.", "r²SCAN+U can choose the wrong magnetic order, or give one to a crystal that really has none."], "structure": {"cell": {"a": 5.365, "b": 5.517, "c": 9.329, "beta": 124.92}, "sites": [["Co", "2a", 0, 0, 0], ["Fe", "2d", 0.5, 0, 0.5], ["Cm", "4e", 0.2371, 0.0539, 0.7498], ["O", "4e", 0.1558, 0.2114, 0.4546], ["O", "4e", 0.2441, 0.7034, 0.4549], ["O", "4e", 0.331, 0.0203, 0.2456]], "relaxed_in": "r²SCAN+U (U = 2.3 eV on Co and 2.5 eV on Fe)", "starting_structure": "a guess, made by putting other elements into another crystal's structure, with its cell estimated from like compounds, by learned potentials and a fit to DFT's volumes"}, "values": {"sites": {"Co": {"Vzz_1e21_V_per_m2": -1.83, "asymmetry": 0.54, "Vzz_axis": "at 50° to its shortest bond (to O)", "isotope": "59Co", "quadrupole_coupling_size_MHz": 18.5, "highest_NQR_line_MHz": 3.85}, "Fe": {"Vzz_1e21_V_per_m2": -0.88, "asymmetry": 0.8}, "Cm": {"Vzz_1e21_V_per_m2": null}, "O1": {"Vzz_1e21_V_per_m2": 6.53, "asymmetry": 0.27, "isotope": "17O", "quadrupole_coupling_size_MHz": 4.04, "highest_NQR_line_MHz": 1.2}, "O2": {"Vzz_1e21_V_per_m2": 6.64, "asymmetry": 0.24, "isotope": "17O", "quadrupole_coupling_size_MHz": 4.11, "highest_NQR_line_MHz": 1.22}, "O3": {"Vzz_1e21_V_per_m2": 6.71, "asymmetry": 0.1, "isotope": "17O", "quadrupole_coupling_size_MHz": 4.15, "highest_NQR_line_MHz": 1.24}}}, "ground_state": {"method": "r²SCAN+U", "program": "dft", "energy_above_hull_meV_per_atom": 5, "magnetic_order": "ferrimagnetic"}, "notes_on_the_results": {"notes": ["In 10²¹ V/m², Vzz comes out as −28.5 (asymmetry 0.27) at Cm. That isn't given as a value, since the f shell may be partly filled, and this calculation can't be relied on for which of its orbitals are filled.", "By Löwdin's projections, Co's d orbitals hold 7.21 electrons, and dxy + dx²−y² − (dxz + dyz)/2 − dz² is −0.06, with z along the axis of Vzz. These counts move charge from anions to cations, so they compare only between sites with like neighbours, and to about 0.03 electron. A positive imbalance makes Vzz more positive, but uneven p orbitals, which aren't counted, often outweigh it."]}, "run_times": {"this_property": ["r²SCAN+U single point with electric field gradients (20 atoms, 200 k-points, spin-polarised): 2.5 min on 16 vCPUs (Intel Xeon).", "r²SCAN+U single point (20 atoms, 200 k-points, spin-polarised): 2.8 min on 16 vCPUs (Intel Xeon).", "Together these used 84 vCPU-minutes."]}}